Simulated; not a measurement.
{"formula": "Li4Co3V(PO4)4", "space_group": "Pm", "property": "Bader charges", "method": {"name": "r²SCAN+U (U = 2.3 eV on Co and 1 eV on V), with Bader's analysis of the density", "program": "our DFT code", "known_error": "In our tests on over 100 crystals, our DFT code's and VASP's mean charges of an element differed by 0.01 e in the median, and by about 0.3 e at most, in perchlorates, where our DFT code's match a calculation with all the electrons."}, "notes": ["Sites are numbered by element in the order of the structure's list, and are given only where an element's atoms differ by 0.05 e or more.", "A Bader charge is not an oxidation state: in a salt it's usually smaller, and in an alloy it also counts how the atoms share the space.", "Our own script averages the atoms' charges, and gives any maximum of the density on a bond between two like atoms of a non-metal or metalloid to those atoms.", "The remaining notes are on the crystal's structure and ground state.", "In our tests on oxides, the gap in r²SCAN with a U missed measured ones by 0.5 eV on average, and was about as often too wide as too narrow.", "r²SCAN+U can choose the wrong magnetic order, or give one to a crystal that really has none."], "caution": "The crystal's structure or ground state is in some doubt; see the notes after the results.", "structure": {"cell": {"a": 4.705, "b": 5.947, "c": 10.218, "beta": 90.05}, "sites": [["Li", "2c", 0, 0.2487, 0], ["Li", "2c", 0.5044, 0.2519, 0.4949], ["Co", "1a", 0.5227, 0, 0.7754], ["Co", "1a", 0.9813, 0, 0.2765], ["Co", "1b", 0.4811, 0.5, 0.215], ["V", "1b", 0.0209, 0.5, 0.7204], ["P", "1a", 0.0937, 0, 0.5877], ["P", "1a", 0.418, 0, 0.0901], ["P", "1b", 0.5856, 0.5, 0.9033], ["P", "1b", 0.9194, 0.5, 0.3995], ["O", "1a", 0.2123, 0, 0.447], ["O", "1a", 0.2953, 0, 0.95], ["O", "1a", 0.7415, 0, 0.0937], ["O", "1a", 0.7706, 0, 0.5938], ["O", "1b", 0.2427, 0.5, 0.3955], ["O", "1b", 0.2622, 0.5, 0.9021], ["O", "1b", 0.7109, 0.5, 0.0426], ["O", "1b", 0.7971, 0.5, 0.5393], ["O", "2c", 0.2344, 0.2048, 0.6574], ["O", "2c", 0.2806, 0.2053, 0.1609], ["O", "2c", 0.7211, 0.294, 0.8318], ["O", "2c", 0.7813, 0.2947, 0.3284]], "relaxed_in": "r²SCAN+U (U = 2.3 eV on Co and 1 eV on V)", "starting_structure": "a calculated one from the Materials Project"}, "values": {"mean_charges_e": {"Li": 0.91, "Co": 1.47, "V": 1.58, "P": 3.86, "O": -1.57}, "charges_of_unlike_sites_e": {"O1": -1.58, "O2": -1.58, "O3": -1.58, "O4": -1.58, "O5": -1.58, "O6": -1.59, "O7": -1.58, "O8": -1.6, "O9": -1.56, "O10": -1.54, "O11": -1.55, "O12": -1.54}, "mean_basin_volumes_Å3": {"Li": 3.1, "Co": 9.7, "V": 10.5, "P": 2.8, "O": 13.9}}, "ground_state": {"method": "r²SCAN+U", "program": "our DFT code", "energy_above_hull_meV_per_atom": 12, "magnetic_order": "ferrimagnetic"}, "notes_on_the_results": {"notes": ["The remaining notes are on the crystal's structure and ground state.", "The lowest calculated mixture of competing phases rests on the fitted energy of Co, with which that metal's compounds are usually off by 0.1 eV for each of its atoms, and seldom by over 0.3. Alloys and other metal-rich compounds of Co are left out in r²SCAN+U, and one of them might lower the mixture."]}, "run_times": {"this_property": ["Our DFT code, r²SCAN+U single point with Bader charges (28 atoms, 140 k-points, spin-polarised): 4.3 min on 16 vCPUs (Intel Xeon)."]}}